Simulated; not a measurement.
{"formula": "Na2LiPuBr6", "space_group": "R3", "property": "relaxed structure and formation energy", "method": {"name": "r²SCAN+rVV10", "program": "dft", "known_error": "On compounds of Pa to Cm in our tests, with or without rVV10, it missed over 50 measured formation enthalpies by 0.07 to 0.08 eV per atom and 147 volumes by 2.2% on average."}, "notes": ["A learned potential took the relaxation's first steps, and DFT finished it. No distortion of lower symmetry was looked for, except any that an order of spins or orbitals brings, so the crystal may be unstable against one.", "The values with spin–orbit coupling rest on a further run, with no atom moved and the spins started along c. All the others leave it out. With Pa to Cm we haven't tested the coupling's effect on the formation energy against measurement, and it can differ much between functionals and between programs.", "The hull is built from a list of measured and predicted phases of these elements, in the same method. Most of those were relaxed by a learned potential and then loosely by DFT, which in a few left the potential's cell as it was.", "In our tests the cohesive energies of Th to Cm missed by up to 1 eV per atom.", "The density takes Pu's mass number as 244.", "A label such as Na1 counts that element's sites, in the structure's order.", "The formation energy is relative to bcc Na, bcc Li, distorted δ-Pu (not its usual form, antiferromagnetic in r²SCAN+rVV10, unlike the real metal) and solid Br₂.", "Our list of phases has no other structure of this formula, so none was compared.", "A partly filled 5f shell has several states in r²SCAN, and a calculation can end in one that is up to 0.1 eV per atom above the lowest, with another gap and another ranking of the magnetic orders.", "The moments on plutonium are the spins alone, without the orbital moment, which opposes the spin and is usually as large or larger. The real moments on plutonium, and their order, may be quite different, or they may vanish. With five 5f electrons plutonium's real moment is about 1 μB at most, and with six it is zero, so a larger spin here doesn't mean a larger real moment.", "Plutonium has no stable isotope, so this crystal is radioactive.", "With spin–orbit coupling a gap in r²SCAN+rVV10 is usually too narrow, so it needn't be nearer the real one than the gap without.", "r²SCAN+rVV10 can choose the wrong magnetic order, or give one to a crystal that really has none."], "caution": "Some of these results are doubtful; see the notes after them.", "structure": {"cell": {"a": 7.199, "c": 19.521}, "sites": [["Na", "3a", 0, 0, 0], ["Na", "3a", 0, 0, 0.4967], ["Li", "3a", 0, 0, 0.1978], ["Pu", "3a", 0, 0, 0.6917], ["Br", "9b", 0.0302, 0.6897, 0.2664], ["Br", "9b", 0.0398, 0.3521, 0.7706]], "relaxed_in": "r²SCAN+rVV10", "before_relaxation": {"source": "a calculated one from the Alexandria database", "space_group": "R3", "cell": {"a": 7.327, "c": 19.927}, "sites": [["Na", "3a", 0, 0, 0], ["Na", "3a", 0, 0, 0.4961], ["Li", "3a", 0, 0, 0.2], ["Pu", "3a", 0, 0, 0.6927], ["Br", "9b", 0.0386, 0.6946, 0.2684], ["Br", "9b", 0.0454, 0.3473, 0.7721]]}}, "values": {"formation_energy_eV_per_atom": -1.809, "energy_above_hull_meV_per_atom": 32, "cohesive_energy_eV_per_atom": 3.46, "band_gap_eV": 1.09, "gap_is_direct": true, "least_direct_gap_eV": 1.09, "density_g_per_cm3": 4.42, "volume_Å3_per_atom": 29.2, "magnetic_order": "ferromagnetic", "kind_of_order_is_decided_in_this_method": false, "net_moment_μB_per_formula_unit": 5.0, "formation_energy_with_spin_orbit_eV_per_atom": -1.796, "band_gap_with_spin_orbit_eV": 0.94, "dimensions_of_bonding": 3, "is_polar": true, "nearest_neighbours_Å": {"Li–Br": 2.7, "Pu–Br": 2.86, "Na–Br": 2.87}, "neighbours": {"Na1": "6 Br (3 at 2.90 and 3 at 2.99 Å) [NaBr₆ octahedron, angles 79 to 101°]", "Na2": "6 Br (3 at 2.87 and 3 at 3.03 Å) [NaBr₆ octahedron, angles 81 to 105°]", "Li": "6 Br (3 at 2.70 and 3 at 2.86 Å) [LiBr₆ octahedron, angles 83 to 98°]", "Pu": "6 Br (3 at 2.86 and 3 at 2.89 Å) [PuBr₆ octahedron, angles 86 to 94°]", "Br1": "1 Li at 2.70 Å, 1 Pu at 2.89 Å and 2 Na at 2.90 and 3.03 Å", "Br2": "1 Pu at 2.86 Å, 1 Li at 2.86 Å and 2 Na at 2.87 and 2.99 Å"}, "shortest_distances_of_other_pairs_Å": {"Na–Pu": 3.81, "Na–Li": 3.86}, "lowest_mixture_of_other_formulas": [{"formula": "NaBr", "space_group": "Fm-3m", "share_of_atoms": 0.4, "formation_energy_eV_per_atom": -1.8, "structure_is_from": "the Materials Project"}, {"formula": "PuBr3", "space_group": "C2/m", "share_of_atoms": 0.4, "formation_energy_eV_per_atom": -1.936, "structure_is_from": "the Materials Project"}, {"formula": "LiBr", "space_group": "Fm-3m", "share_of_atoms": 0.2, "formation_energy_eV_per_atom": -1.736, "structure_is_from": "the Materials Project"}], "energy_above_that_mixture_meV_per_atom": 32}, "notes_on_the_results": {"notes": ["Through its 6 Br, Na1 shares a face with 1 Li, edges with 3 Pu, and corners with 6 Na (Na–Br–Na 127°) and 3 Li. Through its 6 Br, Na2 shares a face with 1 Pu, edges with 3 Li, and corners with 6 Na (Na–Br–Na 127°) and 3 Pu. Through its 6 Br, Li shares a face with 1 Na, edges with 3 Na, and corners with 3 Na and 6 Pu. Through its 6 Br, Pu shares a face with 1 Na, edges with 3 Na, and corners with 3 Na and 6 Li.", "The magnetic order is undecided, since the lowest states are too close to rank with confidence.", "A distortion to a lower symmetry strains the crystal by up to 0.2% and shifts atoms by up to 0.01 Å, which is averaged out in the structure that is given. Before that averaging, Pu has 6 Br at 2.85 to 2.91 Å.", "The band gap is direct, at the zone-boundary point k = (0.5, 0, 0.5). Both edges of the gap belong to the majority spin. r²SCAN puts the filled 5f levels of plutonium too high and the empty ones too low, so the real gap may be much wider than r²SCAN's, as it was by 1.5 to 2 eV in our tests of three dioxides. Here k is in the reciprocal axes of the conventional cell."]}, "run_times": {"relaxation_and_ground_state": ["The learned potential PET-OMat, first guess at the structure, which DFT may not use (10 atoms): 7 s on 4 vCPUs (AMD EPYC).", "r²SCAN+rVV10 single point, 3 runs (10 atoms, spin-polarised): from 48 s (50 k-points, light settings) to 2.0 min (50 k-points) on 4 vCPUs (Intel Xeon), summing to 3.7 min.", "r²SCAN+rVV10 single point, 10 runs (spin-polarised): from 16 s (20 atoms, 25 k-points, light settings) to 13 min (10 atoms, 150 k-points) on 16 vCPUs (Intel Xeon), summing to 47 min.", "r²SCAN+rVV10 relaxation, 4 runs (spin-polarised): from 2.4 min (10 atoms, 4×4×4 k-mesh, 6 steps) to 14 min (20 atoms, 18 k-points, 6 steps) on 16 vCPUs (Intel Xeon), summing to 38 min.", "r²SCAN+rVV10 single point with band energies, 3 runs (10 atoms, spin-polarised): from 3.4 min (3×3×3 k-mesh, bands at 14 k-points) to 10 min (150 k-points, bands at 14 k-points) on 16 vCPUs (Intel Xeon), summing to 23 min.", "r²SCAN+rVV10+SOC single point with band energies, 2 runs (10 atoms, 3×3×3 k-mesh): 9.1 min (bands at 14 k-points) and 16 min (with a search for the band edges over many further k-points) on 16 vCPUs (Intel Xeon).", "Together these used 36 vCPU-hours."]}}